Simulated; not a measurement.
{"formula": "Ba2VN3", "space_group": "Cmce", "property": "infrared spectrum", "method": {"name": "r²SCAN, from the harmonic vibrations at Γ and the Born charges", "program": "dft", "known_error": "In our tests of r²SCAN on 200 measured infrared and Raman lines of 41 crystals, half of the frequencies were within 1.6% and nine in ten within 7%, soft ones worst, but no intensity was compared with a measurement."}, "notes": ["By symmetry, the optical modes are 11Ag + 7B1g + 6B2g + 12B3g, seen in Raman spectra alone; 11B1u + 10B2u + 6B3u, seen in infrared spectra alone; and 6Au, seen in neither.", "Only a few kinds of bond are examined in naming a mode's motion, so it may also stretch others.", "The lines are at their harmonic, transverse frequencies. Stability away from Γ wasn't calculated. Intensities are areas, averaged over directions and for a mole of the formula as it's written. A relative one has the largest as 100, and is null where symmetry forbids the line. Brackets give the direction of the field that is absorbed. Only the main shares of the kinetic energy are given.", "The remaining notes are on the crystal's structure and ground state.", "The gap in r²SCAN is typically 20 to 30% too narrow, by our tests."], "caution": "The crystal's structure or ground state is in some doubt; see the notes after the results.", "values": {"infrared_active_lines": 27, "strongest_line_cm-1": 678, "its_intensity_km_per_mol": 2781, "total_intensity_km_per_mol": 8769, "highest_polar_longitudinal_frequency_cm-1": 913, "lines": [{"frequency_cm-1": 54, "symmetry": "B1g", "relative_intensity": null, "raman_active": true, "kinetic_energy": "Ba 93%"}, {"frequency_cm-1": 55, "symmetry": "B1u (∥ c)", "relative_intensity": 0, "raman_active": false, "kinetic_energy": "Ba 92%"}, {"frequency_cm-1": 57, "symmetry": "Au", "relative_intensity": null, "raman_active": false, "kinetic_energy": "Ba 73%, N 23%"}, {"frequency_cm-1": 62, "symmetry": "Ag", "relative_intensity": null, "raman_active": true, "kinetic_energy": "Ba 86%"}, {"frequency_cm-1": 64, "symmetry": "B2g", "relative_intensity": null, "raman_active": true, "kinetic_energy": "N 53%, Ba 42%"}, {"frequency_cm-1": 68, "symmetry": "B3g", "relative_intensity": null, "raman_active": true, "kinetic_energy": "Ba 98%"}, {"frequency_cm-1": 76, "symmetry": "Ag", "relative_intensity": null, "raman_active": true, "kinetic_energy": "Ba 66%, N 18%, V 16%"}, {"frequency_cm-1": 76, "symmetry": "B1g", "relative_intensity": null, "raman_active": true, "kinetic_energy": "Ba 77%"}, {"frequency_cm-1": 79, "symmetry": "B3u (∥ a)", "relative_intensity": 4, "raman_active": false, "kinetic_energy": "Ba 80%"}, {"frequency_cm-1": 85, "symmetry": "B2u (∥ b)", "relative_intensity": 0, "raman_active": false, "kinetic_energy": "Ba 96%"}, {"frequency_cm-1": 87, "symmetry": "B1u (∥ c)", "relative_intensity": 2, "raman_active": false, "kinetic_energy": "Ba 92%"}, {"frequency_cm-1": 88, "symmetry": "B2g", "relative_intensity": null, "raman_active": true, "kinetic_energy": "Ba 64%, N 34%"}, {"frequency_cm-1": 92, "symmetry": "Au", "relative_intensity": null, "raman_active": false, "kinetic_energy": "Ba 67%, N 31%"}, {"frequency_cm-1": 99, "symmetry": "B3g", "relative_intensity": null, "raman_active": true, "kinetic_energy": "Ba 98%"}, {"frequency_cm-1": 103, "symmetry": "B2u (∥ b)", "relative_intensity": 2, "raman_active": false, "kinetic_energy": "Ba 83%"}, {"frequency_cm-1": 109, "symmetry": "B2g", "relative_intensity": null, "raman_active": true, "kinetic_energy": "Ba 93%"}, {"frequency_cm-1": 110, "symmetry": "B3g", "relative_intensity": null, "raman_active": true, "kinetic_energy": "Ba 95%"}, {"frequency_cm-1": 115, "symmetry": "Ag", "relative_intensity": null, "raman_active": true, "kinetic_energy": "Ba 99%"}, {"frequency_cm-1": 116, "symmetry": "B1u (∥ c)", "relative_intensity": 0, "raman_active": false, "kinetic_energy": "Ba 100%"}, {"frequency_cm-1": 120, "symmetry": "Ag", "relative_intensity": null, "raman_active": true, "kinetic_energy": "Ba 85%"}, {"frequency_cm-1": 126, "symmetry": "B2u (∥ b)", "relative_intensity": 0, "raman_active": false, "kinetic_energy": "Ba 97%"}, {"frequency_cm-1": 126, "symmetry": "B3g", "relative_intensity": null, "raman_active": true, "kinetic_energy": "Ba 93%"}, {"frequency_cm-1": 131, "symmetry": "Au", "relative_intensity": null, "raman_active": false, "kinetic_energy": "Ba 59%, N 39%"}, {"frequency_cm-1": 135, "symmetry": "B3u (∥ a)", "relative_intensity": 10, "raman_active": false, "kinetic_energy": "N 42%, Ba 38%, V 19%"}, {"frequency_cm-1": 143, "symmetry": "B2u (∥ b)", "relative_intensity": 10, "raman_active": false, "kinetic_energy": "Ba 39%, N 32%, V 29%"}, {"frequency_cm-1": 146, "symmetry": "B1g", "relative_intensity": null, "raman_active": true, "kinetic_energy": "N 39%, V 35%, Ba 26%"}, {"frequency_cm-1": 155, "symmetry": "Ag", "relative_intensity": null, "raman_active": true, "kinetic_energy": "Ba 58%, N 23%, V 18%"}, {"frequency_cm-1": 181, "symmetry": "B1u (∥ c)", "relative_intensity": 17, "raman_active": false, "kinetic_energy": "N 35%, Ba 35%, V 30%"}, {"frequency_cm-1": 199, "symmetry": "B1u (∥ c)", "relative_intensity": 0, "raman_active": false, "kinetic_energy": "N 55%, V 39%"}, {"frequency_cm-1": 205, "symmetry": "B3g", "relative_intensity": null, "raman_active": true, "kinetic_energy": "V 51%, N 38%"}, {"frequency_cm-1": 209, "symmetry": "B3u (∥ a)", "relative_intensity": 0, "raman_active": false, "kinetic_energy": "N 84%"}, {"frequency_cm-1": 223, "symmetry": "Au", "relative_intensity": null, "raman_active": false, "kinetic_energy": "N 93%"}, {"frequency_cm-1": 227, "symmetry": "B1g", "relative_intensity": null, "raman_active": true, "kinetic_energy": "N 97%"}, {"frequency_cm-1": 227, "symmetry": "B3g", "relative_intensity": null, "raman_active": true, "kinetic_energy": "V 49%, N 47%"}, {"frequency_cm-1": 232, "symmetry": "Ag", "relative_intensity": null, "raman_active": true, "kinetic_energy": "N 79%, V 16%"}, {"frequency_cm-1": 234, "symmetry": "B2u (∥ b)", "relative_intensity": 5, "raman_active": false, "kinetic_energy": "N 86%"}, {"frequency_cm-1": 253, "symmetry": "B1g", "relative_intensity": null, "raman_active": true, "kinetic_energy": "N 95%"}, {"frequency_cm-1": 259, "symmetry": "B2g", "relative_intensity": null, "raman_active": true, "kinetic_energy": "N 87%"}, {"frequency_cm-1": 265, "symmetry": "B3u (∥ a)", "relative_intensity": 0, "raman_active": false, "kinetic_energy": "N 98%"}, {"frequency_cm-1": 311, "symmetry": "Ag", "relative_intensity": null, "raman_active": true, "kinetic_energy": "N 64%, V 35%"}, {"frequency_cm-1": 319, "symmetry": "B3g", "relative_intensity": null, "raman_active": true, "kinetic_energy": "N 84%, V 16%"}, {"frequency_cm-1": 335, "symmetry": "B1u (∥ c)", "relative_intensity": 0, "raman_active": false, "kinetic_energy": "N 78%, V 22%"}, {"frequency_cm-1": 336, "symmetry": "B2u (∥ b)", "relative_intensity": 0, "raman_active": false, "kinetic_energy": "V 52%, N 46%"}, {"frequency_cm-1": 370, "symmetry": "B2g", "relative_intensity": null, "raman_active": true, "kinetic_energy": "N 97%"}, {"frequency_cm-1": 371, "symmetry": "Au", "relative_intensity": null, "raman_active": false, "kinetic_energy": "N 96%"}, {"frequency_cm-1": 381, "symmetry": "B3u (∥ a)", "relative_intensity": 10, "raman_active": false, "kinetic_energy": "N 69%, V 31%"}, {"frequency_cm-1": 394, "symmetry": "B1g", "relative_intensity": null, "raman_active": true, "kinetic_energy": "N 72%, V 27%"}, {"frequency_cm-1": 400, "symmetry": "B2u (∥ b)", "relative_intensity": 0, "raman_active": false, "kinetic_energy": "N 90%"}, {"frequency_cm-1": 400, "symmetry": "B3g", "relative_intensity": null, "raman_active": true, "kinetic_energy": "N 92%"}, {"frequency_cm-1": 411, "symmetry": "B1u (∥ c)", "relative_intensity": 3, "raman_active": false, "kinetic_energy": "N 79%, V 21%"}, {"frequency_cm-1": 419, "symmetry": "Ag", "relative_intensity": null, "raman_active": true, "kinetic_energy": "N 90%"}, {"frequency_cm-1": 435, "symmetry": "B3g", "relative_intensity": null, "raman_active": true, "kinetic_energy": "N 91%"}, {"frequency_cm-1": 443, "symmetry": "B1u (∥ c)", "relative_intensity": 0, "raman_active": false, "kinetic_energy": "N 96%"}, {"frequency_cm-1": 479, "symmetry": "Ag", "relative_intensity": null, "raman_active": true, "kinetic_energy": "N 59%, V 40%"}, {"frequency_cm-1": 486, "symmetry": "B2u (∥ b)", "relative_intensity": 2, "raman_active": false, "kinetic_energy": "N 66%, V 34%"}, {"frequency_cm-1": 492, "symmetry": "Au", "relative_intensity": null, "raman_active": false, "kinetic_energy": "V 81%, N 18%"}, {"frequency_cm-1": 495, "symmetry": "B2g", "relative_intensity": null, "raman_active": true, "kinetic_energy": "V 79%, N 21%"}, {"frequency_cm-1": 677, "symmetry": "B1g", "relative_intensity": null, "raman_active": true, "kinetic_energy": "N 83%, V 17%", "motion": "stretches V–N"}, {"frequency_cm-1": 678, "symmetry": "B3u (∥ a)", "relative_intensity": 100, "raman_active": false, "kinetic_energy": "N 84%, V 16%", "motion": "stretches V–N"}, {"frequency_cm-1": 695, "symmetry": "Ag", "relative_intensity": null, "raman_active": true, "kinetic_energy": "N 65%, V 35%", "motion": "stretches V–N"}, {"frequency_cm-1": 697, "symmetry": "B1u (∥ c)", "relative_intensity": 50, "raman_active": false, "kinetic_energy": "N 74%, V 26%", "motion": "stretches V–N"}, {"frequency_cm-1": 710, "symmetry": "B3g", "relative_intensity": null, "raman_active": true, "kinetic_energy": "N 68%, V 32%", "motion": "stretches V–N"}, {"frequency_cm-1": 720, "symmetry": "B1u (∥ c)", "relative_intensity": 29, "raman_active": false, "kinetic_energy": "N 66%, V 34%", "motion": "stretches V–N"}, {"frequency_cm-1": 727, "symmetry": "B2u (∥ b)", "relative_intensity": 65, "raman_active": false, "kinetic_energy": "N 69%, V 30%", "motion": "stretches V–N"}, {"frequency_cm-1": 788, "symmetry": "B3g", "relative_intensity": null, "raman_active": true, "kinetic_energy": "N 77%, V 23%", "motion": "stretches V–N"}, {"frequency_cm-1": 813, "symmetry": "Ag", "relative_intensity": null, "raman_active": true, "kinetic_energy": "N 84%, V 16%", "motion": "stretches V–N"}, {"frequency_cm-1": 822, "symmetry": "B2u (∥ b)", "relative_intensity": 0, "raman_active": false, "kinetic_energy": "N 84%, V 16%", "motion": "stretches V–N"}, {"frequency_cm-1": 905, "symmetry": "B1u (∥ c)", "relative_intensity": 4, "raman_active": false, "kinetic_energy": "N 99%", "motion": "stretches V–N"}, {"frequency_cm-1": 913, "symmetry": "B3g", "relative_intensity": null, "raman_active": true, "kinetic_energy": "N 97%", "motion": "stretches V–N"}]}, "structure": {"cell": {"a": 5.885, "b": 11.576, "c": 12.998}, "sites": [["Ba", "8f", 0, 0.0558, 0.1456], ["Ba", "8f", 0, 0.1411, 0.5775], ["V", "8f", 0, 0.245, 0.3321], ["N", "8e", 0.25, 0.277, 0.25], ["N", "8f", 0, 0.0961, 0.3658], ["N", "8f", 0, 0.1665, 0.9426]], "relaxed_in": "r²SCAN", "starting_structure": "a calculated one from the Materials Project"}, "ground_state": {"method": "r²SCAN", "program": "dft", "energy_above_hull_meV_per_atom": 0, "magnetic_order": "none"}, "notes_on_the_results": {"notes": ["The Born charges, as means over directions and each element's atoms, are 2.72 for Ba, 3.68 for V and −3.04 for N. A line's dipole needn't follow from the mean Born charges, since their principal values run from 2.26 to 3.24 for Ba, from 2.89 to 4.54 for V and from −6.55 to −1.26 for N.", "The remaining notes are on the crystal's structure and ground state.", "Learned potentials relaxed some other structures of this formula and put them higher, and DFT didn't calculate them, so one may still be lower."]}, "run_times": {"this_property": ["r²SCAN DFPT Γ-point phonons, permittivity and Born charges with their ground state (24 atoms, 48 k-points, further k-points of its own for the field's response): 1.9 min on 16 vCPUs (AMD EPYC)."]}}